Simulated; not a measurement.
{"formula": "BaReH9", "space_group": "P6_3/mmc", "property": "quasiparticle band gap", "method": {"name": "G₀W₀ from r²SCAN with the DFT code's correction for the incomplete basis, without phonons or spin–orbit coupling, but for the values that name the coupling", "program": "The DFT code, with the basis correction from", "known_error": "In our tests on 13 compounds of Ru, Pd, Os, Ir or Pt, G₀W₀ from r²SCAN with the basis correction and the self-energy's diagonal alone missed 8 measured band gaps by 0.1 eV on average (by 13% in the median) and by 0.3 at worst, and was too wide in 5 and too narrow in 3. It lay from 0.12 eV below to 0.54 eV above the 5 measured optical gaps, which excitons can lower, and differed from them by 10% in the median. Spin–orbit coupling was included in those tests. No compound of Re was in those tests. No compound in those tests contains H, or has a measured gap over 2 eV, so the error may be larger here."}, "notes": ["For the gap with spin–orbit coupling, each band edge is moved as the coupling moves it in r²SCAN.", "Excitons absorb light below this gap: by some tens of meV in a covalent semiconductor, by up to several tenths of an eV in an oxide, and by 1 to 4 eV where molecular ions or separate groups, such as NO₂⁻ or VO₄³⁻, hold them."], "structure": {"cell": {"a": 5.202, "c": 9.664}, "sites": [["Ba", "2a", 0, 0, 0], ["Re", "2c", "1/3", "2/3", 0.25], ["H", "6h", 0.1493, 0.2986, 0.25], ["H", "12k", 0.4672, 0.9344, 0.1262]], "relaxed_in": "r²SCAN", "starting_structure": "a calculated one from the Materials Project"}, "values": {"band_gap_eV": 6.03, "gap_type": "direct", "valence_top_at": "Γ", "conduction_bottom_at": "Γ", "least_direct_gap_eV": 6.03, "numerical_error_eV": 0.25, "quasiparticle_weight_at_valence_top": 0.8, "quasiparticle_weight_at_conduction_bottom": 0.82, "gap_between_the_same_states_in_r²SCAN_eV": 4.32, "gap_between_the_same_states_with_bare_exchange_eV": 11.8, "band_gap_with_spin_orbit_eV": 5.78, "least_direct_gap_with_spin_orbit_eV": 5.78}, "ground_state": {"method": "r²SCAN", "program": "dft", "energy_above_hull_meV_per_atom": 0, "band_gap_eV": 4.32, "band_gap_with_spin_orbit_eV": 4.07, "magnetic_order": "none"}, "notes_on_the_results": {"notes": ["On 54 k-points, with the screening and the empty bands cut off at 100 eV, G₀W₀'s gap is an unconverged 6.15 eV between the final edge states. Extrapolating the mesh, from 24 and 54 points, changes that by 0.00 eV. The DFT code's own correction for the incomplete basis, taken from two further runs on that finer mesh, one without it and one with it and with the program's own choice of bands and screening cutoff, changes it by −0.12 eV. The numerical error is about ±0.25 eV, mostly from the basis. The basis's share of that error isn't measured for this crystal, but is taken as 40% of the correction, and at least 0.25 eV.", "The compact d levels of Re converge very slowly with the basis in GW, so where they form a band edge, the gap rests on the DFT code's correction for that basis, and may be off by a few tenths of an eV. Its accuracy isn't established for Re, where the error may be larger.", "As is usual, this G₀W₀ takes only the self-energy's diagonal, and linearises the quasiparticle equation. The weights Z are from the runs without the basis correction.", "The DFT code gives the quasiparticle levels and their correction for the basis, and our own scripts extrapolate them in k-points and interpolate them onto a denser mesh of k-points."]}, "run_times": {"this_property": ["G₀W₀@r²SCAN quasiparticle energies with their ground state (22 atoms, 24 k-points, 548 bands, 100 eV screening cutoff): 31 s on 4 vCPUs (AMD EPYC).", "G₀W₀@r²SCAN quasiparticle energies with their ground state (22 atoms, 54 k-points, 548 bands, 100 eV screening cutoff): 22 s on 16 vCPUs (AMD EPYC).", "r²SCAN single point with band energies (22 atoms, 75 k-points, bands at 12 k-points): 8 s on 4 vCPUs (Intel Xeon).", "G₀W₀@r²SCAN quasiparticle energies without the basis correction, with their ground state (22 atoms, 54 k-points, 548 bands, 100 eV screening cutoff): 96 s on 4 vCPUs (Intel Xeon).", "G₀W₀@r²SCAN quasiparticle energies with the basis correction, with their ground state (22 atoms, 54 k-points, 327 bands, 100 eV screening cutoff): 81 s on 4 vCPUs (Intel Xeon).", "r²SCAN+SOC single point with band energies (22 atoms, 75 k-points, with a search for the band edges over many further k-points): 8 s on 16 vCPUs (AMD EPYC).", "Together these used 22 vCPU-minutes."]}}